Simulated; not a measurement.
{"material": "amorphous Ta₈₉Nb₁₁ oxide", "family": "optical oxide films and glasses", "design": {"base": "Ta", "second": "Nb", "second_percent": 11, "third": null, "third_percent": 0, "fourth": null, "fourth_percent": 0}, "nominal_atomic_percent": {"Nb": 3.14, "O": 71.43, "Ta": 25.43}, "method": "One cell of this glass, which learned potentials quenched from the melt and DFT then relaxed. One cell's values scatter about the glass's. Springs kept the hot anions from pairing. So fast a quench leaves more disorder than a real glass has, and the composition may really crystallise or unmix. VASP then calculated the cells in r²SCAN+rVV10 at one k-point, without spin. A cell counts as relaxed if no force is over 0.15 eV/Å. A learned potential proposes how the ions follow a strain or a field, and directions in which it slides are pinned. That can leave one cell's modulus a fifth too high. The moduli are Voigt's averages, an upper bound. Neighbours are counted within 1.32 times the cation's usual distance to its three nearest anions, and their means are over the cations. The mean bond length averages each kind of bond's median. The formation energy is from the elements' crystals and molecules, whose runs had their own cutoff and k-meshes, with no correction. The electrons' responses are plain r²SCAN's. The spectrum is of independent electrons on a finer mesh, with the empty bands raised by HSE06's shift. Tauc's line is fitted where α is 30,000 to 200,000 per cm, and no gap is given where it ends well below the cells' lowest transitions. The index is at 633 nm, from ε∞ in a finite field, with that spectrum's dispersion.", "check_against_measurements": {"summary": "Against measurements on dense films and bulk glasses of oxides and oxynitrides, this method's mean error, and its root-mean-square error in a change, were: density 1% low and 5% (45 cases); Young's modulus 18% low and 21% (29 cases); index 1% high and 3% (34 cases); dielectric constant κ 3% low and 37% (76 cases); Tauc gap 13% low and 23% (31 cases, and 1 with no value). Over amorphous materials of all sorts, they were 1% high and 2% for 50 bond lengths, and 1% high and 13% for 53 coordination numbers. No formation energy or thermal conductivity was compared.", "properties": {"density": {"bar": "met", "least_change_taken_as_resolved": "12%"}, "Young's modulus": {"bar": "missed, with an error in a change of 21% (23% among films), against a bar of 11% and 64% for predicting no change", "least_change_taken_as_resolved": "26%"}, "refractive index": {"bar": "missed, with an error in a change of 4.1% among films, against a bar of 3.5% and 19% for predicting no change", "least_change_taken_as_resolved": "7%"}, "dielectric constant κ": {"bar": "missed, with an error in a change of 37% (45% among films), against a bar of 15% and 90% for predicting no change", "least_change_taken_as_resolved": "57%"}, "Tauc gap": {"bar": "missed, with an error in a change of 23%, against a bar of 9% and 39% for predicting no change", "least_change_taken_as_resolved": "26%"}, "mean bond length": {"bar": "missed, with an error in a change of 2.7% among films, against a bar of 2% and 22% for predicting no change", "least_change_taken_as_resolved": "4%"}, "mean coordination number": {"bar": "missed, with an error in a change of 13% (15% among films), against a bar of 10% and 69% for predicting no change", "least_change_taken_as_resolved": "17%"}}}, "atoms_in_the_cell": {"Nb": 3, "O": 70, "Ta": 25}, "density_g_per_cm3": 7.213, "youngs_modulus_gpa": 94.492, "mean_coordination": 5.607, "mean_bond_length_angstrom": 1.962, "formation_energy_ev_per_atom": -3.017, "static_dielectric_constant": 19.372, "refractive_index": 2.128, "tauc_gap_ev": 4.528, "bulk_modulus_gpa": 60.945, "shear_modulus_gpa": 38.053, "electronic_dielectric_constant": 4.331, "hse06_gap_between_levels_at_gamma_ev": 4.591, "failures": [], "structure_from_the_learned_potential": {"cubic_cell_side_angstrom": 11.172, "positions_angstrom": {"Nb": [[9.013, 2.824, 10.315], [2.488, 7.016, 0.817], [7.002, 4.871, 1.365]], "O": [[3.178, 8.642, 5.155], [9.082, 2.011, 5.153], [7.4, 8.848, 2.803], [10.659, 4.098, 3.162], [0.527, 8.035, 6.361], [6.843, 1.242, 5.901], [0.319, 0.995, 6.975], [4.445, 2.749, 10.278], [9.219, 11.017, 6.916], [9.494, 4.012, 9.05], [7.625, 6.046, 8.192], [0.438, 0.382, 1.736], [3.702, 7.692, 1.954], [1.451, 3.117, 2.113], [7.906, 10.653, 4.516], [0.977, 8.656, 3.448], [10.615, 9.331, 8.803], [8.437, 4.042, 0.502], [6.244, 5.116, 10.653], [1.124, 0.257, 9.147], [1.768, 4.039, 5.289], [10.467, 2.505, 0.389], [2.386, 10.752, 3.641], [6.476, 2.915, 4.174], [2.785, 6.171, 6.591], [3.939, 5.214, 8.705], [9.83, 9.376, 1.69], [7.577, 8.911, 7.653], [6.277, 0.866, 2.56], [4.855, 9.922, 3.22], [9.046, 1.6, 2.655], [2.786, 11.166, 6.405], [10.413, 10.419, 4.386], [9.874, 6.554, 1.682], [8.005, 5.122, 2.986], [0.386, 1.707, 4.087], [1.435, 5.85, 1.924], [7.746, 3.754, 6.99], [5.737, 3.631, 1.761], [5.513, 7.205, 4.108], [1.343, 5.92, 8.444], [5.185, 4.669, 5.717], [2.872, 6.235, 4.133], [3.387, 5.186, 0.507], [9.45, 7.659, 4.118], [0.418, 6.058, 4.32], [3.884, 0.562, 8.872], [9.113, 5.369, 5.441], [2.271, 8.402, 8.193], [9.527, 0.984, 9.582], [10.005, 6.721, 7.791], [3.892, 1.494, 1.799], [8.51, 7.887, 10.523], [6.349, 6.658, 1.49], [3.051, 10.333, 1.092], [10.978, 4.277, 7.035], [7.231, 2.368, 9.866], [4.353, 1.246, 4.548], [1.029, 8.478, 0.925], [4.917, 7.346, 6.876], [3.499, 3.871, 3.384], [6.611, 0.162, 8.281], [0.034, 7.188, 10.241], [5.506, 10.084, 5.933], [2.275, 2.877, 7.863], [3.167, 7.322, 10.285], [5.464, 7.686, 9.254], [5.296, 2.543, 7.705], [5.641, 0.44, 11.005], [5.587, 9.292, 0.858]], "Ta": [[2.37, 0.964, 7.942], [1.631, 4.61, 3.359], [7.289, 7.643, 8.996], [3.659, 7.131, 8.371], [4.868, 10.968, 1.435], [7.63, 1.319, 3.864], [4.428, 6.348, 5.351], [10.133, 7.853, 0.461], [1.507, 10.084, 2.127], [9.106, 9.312, 3.444], [4.687, 2.504, 3.114], [3.864, 10.509, 4.904], [5.687, 8.156, 2.395], [5.611, 1.414, 9.409], [9.681, 5.696, 3.672], [9.225, 5.077, 7.327], [10.506, 0.883, 5.32], [6.248, 3.097, 6.241], [7.156, 10.602, 6.676], [0.443, 7.635, 8.342], [11.003, 2.181, 2.176], [1.654, 4.502, 7.084], [10.486, 11.139, 8.411], [4.506, 4.575, 10.374], [1.54, 7.633, 4.852]]}}, "structure_relaxed_by_dft": {"cubic_cell_side_angstrom": 11.089, "positions_angstrom": {"Nb": [[8.935, 2.861, 10.223], [2.458, 6.821, 0.872], [6.924, 4.858, 1.255]], "O": [[3.212, 8.536, 5.073], [9.028, 1.999, 5.137], [7.434, 8.849, 2.612], [10.609, 4.044, 3.201], [0.568, 8.135, 6.383], [6.806, 1.232, 5.838], [0.299, 0.981, 7.012], [4.325, 2.857, 10.104], [9.15, 10.912, 6.9], [9.563, 3.886, 8.884], [7.612, 5.959, 8.179], [0.456, 0.421, 1.684], [3.706, 7.583, 1.908], [1.489, 3.112, 2.108], [7.864, 10.523, 4.502], [0.977, 8.53, 3.407], [10.46, 9.242, 8.939], [8.401, 4.323, 0.268], [5.983, 5.138, 10.51], [1.08, 0.21, 9.176], [1.904, 3.992, 5.31], [10.312, 2.589, 0.457], [2.356, 10.63, 3.57], [6.45, 2.897, 4.128], [2.692, 6.293, 6.439], [3.742, 5.041, 8.358], [9.968, 9.33, 1.701], [7.5, 8.822, 7.63], [6.218, 0.833, 2.528], [4.822, 9.842, 3.153], [9.009, 1.537, 2.656], [2.726, 11.056, 6.355], [10.395, 10.337, 4.366], [9.803, 6.526, 1.709], [7.951, 5.027, 2.893], [0.439, 1.702, 4.102], [1.33, 5.829, 1.979], [7.698, 3.696, 6.976], [5.792, 3.499, 1.691], [5.577, 7.228, 4.055], [1.396, 5.973, 8.391], [5.174, 4.693, 5.631], [2.87, 6.186, 4.035], [3.313, 4.962, 0.753], [9.352, 7.59, 4.141], [0.412, 5.987, 4.391], [3.848, 0.507, 8.853], [8.992, 5.28, 5.386], [2.261, 8.416, 8.339], [9.397, 0.972, 9.61], [9.933, 6.712, 7.683], [3.81, 1.502, 1.743], [8.384, 7.83, 10.497], [6.31, 6.619, 1.453], [2.987, 10.22, 1.037], [11.019, 4.366, 6.956], [7.142, 2.454, 9.798], [4.327, 1.234, 4.5], [1.083, 8.34, 0.827], [4.893, 7.291, 6.821], [3.532, 3.86, 3.37], [6.547, 0.212, 8.232], [11.081, 7.001, 10.174], [5.454, 10.019, 5.88], [2.208, 2.8, 7.894], [3.275, 6.722, 10.195], [5.345, 7.621, 9.172], [5.179, 2.504, 7.569], [5.597, 0.533, 10.924], [5.52, 9.238, 0.754]], "Ta": [[2.315, 0.908, 7.938], [1.661, 4.559, 3.418], [7.184, 7.554, 8.963], [3.568, 7.059, 8.254], [4.782, 10.907, 1.381], [7.575, 1.274, 3.842], [4.432, 6.381, 5.239], [10.053, 7.787, 0.434], [1.434, 9.959, 2.069], [9.098, 9.241, 3.416], [4.692, 2.484, 3.04], [3.815, 10.448, 4.864], [5.682, 8.167, 2.321], [5.505, 1.512, 9.324], [9.588, 5.634, 3.63], [9.195, 5.017, 7.262], [10.453, 0.876, 5.327], [6.197, 3.101, 6.165], [7.102, 10.518, 6.661], [0.396, 7.632, 8.311], [10.957, 2.178, 2.19], [1.797, 4.504, 7.107], [10.364, 11.048, 8.449], [4.226, 4.706, 10.246], [1.53, 7.557, 4.872]]}}, "run_times": ["melt and quench on the learned potential PET-MAD-S 1.6 (with VASP's single points, to correct its pressure), 6 runs (98 atoms): 4,353 to 10,570 s each on 4 vCPUs (AMD EPYC, Intel Xeon).", "r²SCAN+rVV10 relaxation in VASP, 6 runs (98 atoms): 532 to 1,570 s each on 16 vCPUs (AMD EPYC, Intel Xeon).", "r²SCAN response to a field in VASP, 4 runs (98 atoms): 1,392 to 4,024 s each on 16 vCPUs (AMD EPYC, Intel Xeon).", "r²SCAN+rVV10 force constants in VASP, 4 runs (98 atoms): 490 to 1,054 s each on 16 vCPUs (AMD EPYC, Intel Xeon).", "r²SCAN+rVV10 elastic constants in VASP, 6 runs (98 atoms): 915 to 1,708 s each on 16 vCPUs (AMD EPYC, Intel Xeon).", "HSE06 levels in VASP, 4 runs (98 atoms): 247 to 406 s each on 16 vCPUs (AMD EPYC, Intel Xeon).", "r²SCAN optical spectrum in VASP, 4 runs (98 atoms): 523 to 1,354 s each on 16 vCPUs (AMD EPYC, Intel Xeon)."]}